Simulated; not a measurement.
{"formula": "MgSO4·5H2O", "space_group": "P-1", "property": "Bader charges", "method": {"name": "r²SCAN+rVV10, with Bader's analysis of the density", "program": "our DFT code", "known_error": "In our tests on over 100 crystals, our DFT code's and VASP's mean charges of an element differed by 0.01 e in the median, and by about 0.3 e at most, in perchlorates, where our DFT code's match a calculation with all the electrons."}, "notes": ["Sites are numbered by element in the order of the structure's list, and are given only where an element's atoms differ by 0.05 e or more.", "A Bader charge is not an oxidation state: in a salt it's usually smaller, and in an alloy it also counts how the atoms share the space.", "Our own script averages the atoms' charges, and gives any maximum of the density on a bond between two like atoms of a non-metal or metalloid to those atoms.", "The remaining notes are on the crystal's structure and ground state.", "The gap in r²SCAN+rVV10 is typically 20 to 30% too narrow, by our tests."], "caution": "The crystal's structure or ground state is in some doubt; see the notes after the results.", "values": {"mean_charges_e": {"Mg": 1.79, "H": 0.64, "S": 4.09, "O": -1.36}, "charges_of_unlike_sites_e": {"O1": -1.32, "O2": -1.31, "O3": -1.47, "O4": -1.3, "O5": -1.47, "O6": -1.32, "O7": -1.23, "O8": -1.42, "O9": -1.42}, "mean_basin_volumes_Å3": {"Mg": 4.6, "H": 1.7, "S": 3.5, "O": 16.6}}, "structure": {"cell": {"a": 6.019, "b": 6.198, "c": 10.291, "alpha": 75.87, "beta": 81.72, "gamma": 70.39}, "sites": [["Mg", "1a", 0, 0, 0], ["Mg", "1g", 0, 0.5, 0.5], ["H", "2i", 0.097, 0.32, 0.1013], ["H", "2i", 0.1208, 0.1528, 0.708], ["H", "2i", 0.179, 0.6276, 0.8784], ["H", "2i", 0.2205, 0.7988, 0.51], ["H", "2i", 0.2647, 0.6067, 0.6446], ["H", "2i", 0.275, 0.1235, 0.3645], ["H", "2i", 0.2583, 0.9388, 0.2911], ["H", "2i", 0.3607, 0.1472, 0.6264], ["H", "2i", 0.3649, 0.1683, 0.8716], ["H", "2i", 0.4453, 0.8915, 0.8905], ["S", "2i", 0.344, 0.5342, 0.2103], ["O", "2i", 0.0321, 0.7381, 0.9069], ["O", "2i", 0.1535, 0.6884, 0.5751], ["O", "2i", 0.1743, 0.7723, 0.1686], ["O", "2i", 0.1896, 0.1931, 0.6179], ["O", "2i", 0.2751, 0.4346, 0.3503], ["O", "2i", 0.3123, 0.0302, 0.9029], ["O", "2i", 0.3327, 0.9568, 0.3639], ["O", "2i", 0.3454, 0.381, 0.1208], ["O", "2i", 0.4166, 0.4437, 0.7946]], "relaxed_in": "r²SCAN+rVV10", "starting_structure": "a measured one from the Crystallography Open Database"}, "ground_state": {"method": "r²SCAN+rVV10", "program": "our DFT code", "energy_above_hull_meV_per_atom": 0, "magnetic_order": "none"}, "notes_on_the_results": {"notes": ["The remaining notes are on the crystal's structure and ground state.", "Learned potentials relaxed some other structures of this formula and put them higher, and DFT didn't calculate them, so one may still be lower."]}, "run_times": {"this_property": ["Our DFT code, r²SCAN+rVV10 single point with Bader charges (42 atoms, 126 k-points): 24 s on 16 vCPUs (AMD EPYC)."]}}